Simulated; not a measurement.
{"formula": "Li2CuCoF6", "space_group": "P2_1/c", "property": "relaxed structure and formation energy", "method": {"name": "r²SCAN+U (U = 2.3 eV on Co)", "program": "dft", "known_error": "On oxides and halides with a U in our tests, it missed measured formation enthalpies by 0.03 eV per atom and volumes by 1% on average. Its competing phases and elements may have used any of our builds. Put on one zero, their energies agreed within 0.13 meV per atom in nine of ten, but about one magnetic run in fifty ended in another state."}, "notes": ["A learned potential took the relaxation's first steps, and DFT finished it. No distortion of lower symmetry was looked for, except any that an order of spins or orbitals brings, so the crystal may be unstable against one.", "The hull is built from a list of measured and predicted phases of these elements, in the same method. Most of those were relaxed by a learned potential and then loosely by DFT, which in a few left the potential's cell as it was.", "The energies of the metals with a U, and of O₂, F₂ and Cl₂, each have a shift that is fitted to measured formation enthalpies.", "In our tests on fluorides of Cr and Co, the method favoured the metal's higher valence by about 0.2 eV per metal atom, which bears on the energy above the hull.", "A label such as F1 counts that element's sites, in the structure's order.", "The formation energy is relative to bcc Li, fcc Cu, Co's fitted energy and F₂'s fitted energy.", "Our list of phases has no other structure of this formula, so none was compared.", "r²SCAN+U can choose the wrong magnetic order, or give one to a crystal that really has none."], "caution": "Some of these results are doubtful; see the notes after them.", "structure": {"cell": {"a": 5.033, "b": 5.16, "c": 9.241, "beta": 121.42}, "sites": [["Li", "4e", 0.2512, 0.0298, 0.7393], ["Cu", "2a", 0, 0, 0], ["Co", "2d", 0.5, 0, 0.5], ["F", "4e", 0.0946, 0.1806, 0.4378], ["F", "4e", 0.2325, 0.6685, 0.412], ["F", "4e", 0.4162, 0.1164, 0.2714]], "relaxed_in": "r²SCAN+U (U = 2.3 eV on Co)", "before_relaxation": {"source": "a calculated one from the Alexandria database", "space_group": "P2_1/c", "cell": {"a": 5.111, "b": 5.214, "c": 9.442, "beta": 120.99}, "sites": [["Li", "4e", 0.2455, 0.0318, 0.736], ["Cu", "2a", 0, 0, 0], ["Co", "2d", 0.5, 0, 0.5], ["F", "4e", 0.1001, 0.1796, 0.4414], ["F", "4e", 0.2263, 0.6725, 0.4074], ["F", "4e", 0.4204, 0.115, 0.2775]]}}, "values": {"formation_energy_eV_per_atom": -2.503, "energy_above_hull_meV_per_atom": 33, "band_gap_eV": 1.48, "gap_is_direct": false, "least_direct_gap_eV": 1.59, "density_g_per_cm3": 4.06, "volume_Å3_per_atom": 10.24, "magnetic_order": "antiferromagnetic", "kind_of_order_is_decided_in_this_method": false, "net_moment_μB_per_formula_unit": 0.0, "dimensions_of_bonding": 3, "is_polar": false, "nearest_neighbours_Å": {"Cu–F": 1.89, "Li–F": 1.89, "Co–F": 2.02}, "neighbours": {"Li": "6 F (4 at 1.89 to 1.98 and 2 at 2.59 to 2.60 Å) [1 more F at 2.78 Å]", "Cu": "6 F (2 at 1.89, 2 at 1.94 and 2 at 2.36 Å) [CuF₆ octahedron, uneven bonds, angles 81 to 99°]", "Co": "6 F (2 at 2.02, 2 at 2.03 and 2 at 2.06 Å) [CoF₆ octahedron, angles 84 to 96°]", "F1": "1 Cu at 1.89 Å, 2 Li at 1.98 and 2.59 Å and 1 Co at 2.03 Å", "F2": "2 Li at 1.94 and 2.60 Å, 1 Cu at 1.94 Å and 1 Co at 2.06 Å", "F3": "2 Li at 1.89 and 1.96 Å, 1 Co at 2.02 Å and 1 Cu at 2.36 Å"}, "shortest_distances_of_other_pairs_Å": {"Li–Co": 3.06, "Li–Cu": 3.08, "Li–Li": 3.53, "Cu–Co": 3.6}, "lowest_mixture_of_other_formulas": [{"formula": "LiF", "space_group": "Fm-3m", "share_of_atoms": 0.4, "formation_energy_eV_per_atom": -3.182, "structure_is_from": "the Materials Project"}, {"formula": "CoF2", "space_group": "P4_2/mnm", "share_of_atoms": 0.3, "formation_energy_eV_per_atom": -2.363, "structure_is_from": "the Materials Project"}, {"formula": "CuF2", "space_group": "P2_1/c", "share_of_atoms": 0.3, "formation_energy_eV_per_atom": -1.847, "structure_is_from": "the Materials Project"}], "energy_above_that_mixture_meV_per_atom": 33}, "notes_on_the_results": {"notes": ["Through its 6 F, Li shares a face with 1 Cu, edges with 1 Li and 2 Co, and corners with 4 Li (Li–F–Li 108 to 133°), 3 Cu and 2 Co. Through its 6 F, Cu shares faces with 2 Li, and corners with 6 Li and 6 Co. Through its 6 F, Co shares edges with 4 Li, and corners with 4 Li and 6 Cu.", "The magnetic order is undecided, since the lowest states are too close to rank with confidence.", "Occupations of the d shells' natural orbitals, out of 1 for each spin, with U = 2.3 eV on Co: Co, majority 1.00 × 3, 0.99 × 2 and minority 1.00 × 2, 0.10, 0.08, 0.03.", "The electrons with a U may settle in several states, and this is the lowest that a search found in this cell.", "The band gap is indirect, from Γ to the zone-boundary point k = (0, 0.5, 0.5). The least direct gap lies at the zone-boundary point k = (0, 0.5, 0). Here k is in the reciprocal axes of the conventional cell.", "The crystal has moments on Cu, which has no U, and in our tests on such compounds the gap in r²SCAN+U was typically a third of HSE06's."]}, "run_times": {"relaxation_and_ground_state": ["The learned potential PET-OMat, first guess at the structure, which DFT may not use (20 atoms): 12 s on 4 vCPUs (AMD EPYC).", "r²SCAN+U single point, 9 runs (20 atoms): from 16 s (48 k-points, light settings) to 61 s (60 k-points, spin-polarised) on 4 vCPUs (Intel Xeon), summing to 5.1 min.", "r²SCAN+U single point, 16 runs (spin-polarised): from 6 s (20 atoms, 48 k-points, light settings) to 61 s (20 atoms, 200 k-points) on 16 vCPUs, summing to 6.5 min.", "r²SCAN+U search for the lowest filling of the orbitals, 2 runs (20 atoms, 12 k-points, spin-polarised, light settings): 48 s to 4.2 min each on 4 vCPUs (Intel Xeon).", "r²SCAN+U relaxation, 3 runs (20 atoms, 48 k-points, spin-polarised): from 8 s (6 steps) to 27 s (5 steps) on 16 vCPUs, summing to 53 s.", "r²SCAN+U single point with band energies, 2 runs (20 atoms, 200 k-points, spin-polarised): 16 s (bands at 59 k-points) and 23 s (bands at 155 k-points) on 16 vCPUs (AMD EPYC).", "Together these used 2.8 vCPU-hours."]}}